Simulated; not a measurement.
{"material": "Pb(111) on MoSi₂(001) (molybdenum disilicide structure)", "family": "metal films on silicides and a germanide", "design": {"metal": "Pb(111)", "substrate": "MoSi2(001)"}, "interface": "Pb(111) on MoSi₂(001) (molybdenum disilicide structure)", "metal_structure": "fcc", "model": "A clean film on a clean face, at 0 K. It is strained to a common cell with at least six of its atoms to a layer, and never to a smaller one or a multiple of that, even where the two lattices match, so it usually meets the face at many different sites. The work of adhesion is the work to part them, or twice the metal's surface energy if that is less. The contact angle follows from it by the Young–Dupré equation.", "method": "r²SCAN+rVV10 with PAW at 450 eV, in the DFT code. The learned potential PET-MAD searched for the face's reconstruction and the film's placing, and DFT relaxed the lowest that it found, with the ceramic's lower half held and the film's outer layers rigid. There is no dipole correction. Each material's crystal and surface energy, and an insulator's band edges, were calculated once beforehand, and aren't among this design's timed runs.", "check_against_measurements": {"summary": "No measurement of wetting was found for these crystals, so the values are unchecked. On insulating oxides and halides, the same method's changes were 0.73 J/m² off, against 0.84 for predicting none.", "properties": {}}, "known_limit": "The work to part is the strained film's, while the metal's surface energy is the unstrained one. The contact angle, the cap on the work of adhesion and any interface energy therefore mix the two, and may be biased where the strain changes the film's area by over 5%, as it does in this cell. The size of that bias wasn't calculated.", "work_of_adhesion_J_per_m2": 0.93, "work_to_part_J_per_m2": 1.45, "work_to_part_before_sides_relax_J_per_m2": 1.69, "work_to_part_by_PET_MAD_J_per_m2": 0.93, "contact_angle_degrees": 0, "metal_surface_energy_J_per_m2": 0.47, "ceramic_surface_energy_mean_of_both_faces_J_per_m2": 2.74, "first_layer_above_highest_ceramic_atom_angstrom": 2.25, "first_layer_to_nearest_ceramic_atom": {"Pb–Si": {"least_angstrom": 2.89, "mean_angstrom": 2.92}, "Pb–Mo": {"least_angstrom": 3.28, "mean_angstrom": 3.64}}, "in_the_top_angstrom_of_a_cell_of_the_bare_face": "1 Si", "area_angstrom2": 102.2, "film_principal_strains": [0.0537, 0.014], "angle_as_laid_between_film_shortest_in_plane_bond_and_face_shortest_repeat_degrees": 0.0, "k_mesh": [4, 2, 1], "crystals": ["MoSi₂ is indexed in I4/mmm, with a = 3.197 Å, c = 7.811 Å, as DFT relaxed it. It started from the Crystallography Open Database's entry 1010282, which PET-MAD relaxed first."], "structure_relaxed_by_PET_MAD": {"cell_angstrom": [[-6.393, 0.0, 0.0], [-3.197, -15.984, 0.0], [0.0, 0.0, 32.178]], "elements": ["Si", "Si", "Si", "Si", "Si", "Si", "Si", "Si", "Si", "Si", "Mo", "Mo", "Mo", "Mo", "Mo", "Mo", "Mo", "Mo", "Mo", "Mo", "Si", "Si", "Si", "Si", "Si", "Si", "Si", "Si", "Si", "Si", "Si", "Si", "Si", "Si", "Si", "Si", "Si", "Si", "Si", "Si", "Mo", "Mo", "Mo", "Mo", "Mo", "Mo", "Mo", "Mo", "Mo", "Mo", "Si", "Si", "Si", "Si", "Si", "Si", "Si", "Si", "Si", "Si", "Si", "Si", "Si", "Si", "Si", "Si", "Si", "Si", "Si", "Si", "Mo", "Mo", "Mo", "Mo", "Mo", "Mo", "Mo", "Mo", "Mo", "Mo", "Si", "Si", "Si", "Si", "Si", "Si", "Si", "Si", "Si", "Si", "Pb", "Pb", "Pb", "Pb", "Pb", "Pb", "Pb", "Pb", "Pb", "Pb", "Pb", "Pb", "Pb", "Pb", "Pb", "Pb", "Pb", "Pb", "Pb", "Pb", "Pb", "Pb", "Pb", "Pb", "Pb", "Pb", "Pb", "Pb", "Pb", "Pb", "Pb", "Pb", "Pb", "Pb", "Pb", "Pb"], "positions_angstrom": [[-4.795, -11.188, 5.5], [-4.795, -7.992, 5.5], [-4.795, -4.795, 5.5], [-4.795, -1.598, 5.5], [-7.992, -11.188, 5.5], [-7.992, -7.992, 5.5], [-1.598, -4.795, 5.5], [-1.598, -1.598, 5.5], [-4.795, -14.385, 5.5], [-7.992, -14.385, 5.5], [-6.393, -12.787, 6.724], [-6.393, -9.59, 6.724], [-6.393, -6.393, 6.724], [-6.393, -3.196, 6.724], [-3.197, -12.787, 6.724], [-3.197, -9.59, 6.724], [-3.197, -6.393, 6.724], [-3.197, -3.196, 6.724], [-6.393, -15.983, 6.724], [-3.197, -15.983, 6.724], [-4.795, -11.188, 8.0], [-4.795, -7.992, 8.0], [-4.795, -4.795, 8.0], [-4.795, -1.598, 8.0], [-7.992, -11.188, 8.0], [-7.992, -7.992, 8.0], [-1.598, -4.795, 8.0], [-1.598, -1.598, 8.0], [-4.795, -14.385, 8.0], [-7.992, -14.385, 8.0], [-6.393, -12.787, 9.302], [-6.393, -9.59, 9.302], [-6.393, -6.393, 9.302], [-6.393, -3.196, 9.302], [-3.196, -12.787, 9.302], [-3.196, -9.59, 9.302], [-3.196, -6.393, 9.302], [-3.196, -3.196, 9.302], [-6.393, -15.983, 9.302], [-9.59, -15.983, 9.302], [-4.795, -11.188, 10.603], [-4.795, -7.992, 10.603], [-4.795, -4.795, 10.603], [-4.795, -1.598, 10.603], [-7.992, -11.188, 10.603], [-1.598, -7.992, 10.603], [-1.598, -4.795, 10.603], [-1.598, -1.598, 10.603], [-4.795, -14.385, 10.603], [-7.992, -14.385, 10.603], [-6.393, -12.787, 11.884], [-6.393, -9.589, 11.885], [-6.393, -6.391, 11.887], [-6.393, -3.196, 11.888], [-3.196, -12.788, 11.887], [-3.196, -9.589, 11.885], [-3.197, -6.392, 11.884], [-3.197, -3.196, 11.887], [-3.197, 0.0, 11.887], [-6.393, 0.0, 11.888], [-4.793, -11.187, 13.188], [-4.797, -7.991, 13.188], [-4.799, -4.795, 13.196], [-4.8, -1.598, 13.199], [-7.993, -11.188, 13.188], [-7.988, -7.991, 13.189], [-1.593, -4.794, 13.197], [-1.593, -1.598, 13.2], [-4.79, -14.384, 13.196], [-7.996, -14.384, 13.196], [-6.392, -12.785, 14.445], [-6.393, -9.588, 14.46], [-6.394, -6.394, 14.486], [-6.394, -3.2, 14.505], [-3.197, -12.785, 14.482], [-3.196, -9.59, 14.455], [-3.196, -6.394, 14.443], [-3.196, -3.197, 14.447], [-3.196, 0.001, 14.447], [-6.394, 0.004, 14.501], [-4.799, -11.179, 15.72], [-4.783, -8.0, 15.721], [-4.779, -4.809, 15.739], [-4.786, -1.597, 15.74], [-7.983, -11.181, 15.72], [-7.998, -8.001, 15.723], [-1.61, -4.809, 15.742], [-1.603, -1.596, 15.743], [-4.809, -14.37, 15.74], [-7.974, -14.37, 15.737], [-9.591, -12.278, 17.921], [-12.787, -10.462, 18.079], [-9.587, -8.624, 18.106], [-9.585, -15.801, 17.833], [-12.784, -14.04, 18.206], [-9.585, -19.286, 17.83], [-12.783, -17.538, 18.199], [-15.984, -22.786, 17.884], [-12.783, -21.043, 18.21], [-11.638, -12.195, 21.009], [-8.464, -10.455, 20.997], [-11.663, -8.647, 21.0], [-11.614, -15.762, 21.031], [-8.467, -13.999, 21.04], [-11.615, -19.314, 21.03], [-14.85, -17.545, 21.048], [-11.635, -22.884, 21.011], [-14.862, -21.091, 21.043], [-13.658, -12.201, 23.818], [-10.462, -10.425, 23.818], [-7.265, -8.649, 23.818], [-13.658, -15.753, 23.818], [-10.462, -13.977, 23.818], [-13.658, -19.305, 23.818], [-10.462, -17.529, 23.818], [-13.658, -22.857, 23.818], [-10.462, -21.081, 23.818], [-9.396, -12.201, 26.678], [-12.593, -10.425, 26.678], [-9.396, -8.65, 26.678], [-9.396, -15.753, 26.678], [-12.593, -13.977, 26.678], [-9.396, -19.305, 26.678], [-12.593, -17.529, 26.678], [-15.79, -22.857, 26.678], [-12.593, -21.081, 26.678]]}, "structure_relaxed_by_DFT": {"cell_angstrom": [[-6.393, 0.0, 0.0], [-3.197, -15.984, 0.0], [0.0, 0.0, 32.178]], "elements": ["Si", "Si", "Si", "Si", "Si", "Si", "Si", "Si", "Si", "Si", "Mo", "Mo", "Mo", "Mo", "Mo", "Mo", "Mo", "Mo", "Mo", "Mo", "Si", "Si", "Si", "Si", "Si", "Si", "Si", "Si", "Si", "Si", "Si", "Si", "Si", "Si", "Si", "Si", "Si", "Si", "Si", "Si", "Mo", "Mo", "Mo", "Mo", "Mo", "Mo", "Mo", "Mo", "Mo", "Mo", "Si", "Si", "Si", "Si", "Si", "Si", "Si", "Si", "Si", "Si", "Si", "Si", "Si", "Si", "Si", "Si", "Si", "Si", "Si", "Si", "Mo", "Mo", "Mo", "Mo", "Mo", "Mo", "Mo", "Mo", "Mo", "Mo", "Si", "Si", "Si", "Si", "Si", "Si", "Si", "Si", "Si", "Si", "Pb", "Pb", "Pb", "Pb", "Pb", "Pb", "Pb", "Pb", "Pb", "Pb", "Pb", "Pb", "Pb", "Pb", "Pb", "Pb", "Pb", "Pb", "Pb", "Pb", "Pb", "Pb", "Pb", "Pb", "Pb", "Pb", "Pb", "Pb", "Pb", "Pb", "Pb", "Pb", "Pb", "Pb", "Pb", "Pb"], "positions_angstrom": [[-4.795, -11.188, 5.5], [-4.795, -7.992, 5.5], [-4.795, -4.795, 5.5], [-4.795, -1.598, 5.5], [-7.992, -11.188, 5.5], [-7.992, -7.992, 5.5], [-1.598, -4.795, 5.5], [-1.598, -1.598, 5.5], [-4.795, -14.385, 5.5], [-7.992, -14.385, 5.5], [-6.393, -12.787, 6.724], [-6.393, -9.59, 6.724], [-6.393, -6.393, 6.724], [-6.393, -3.196, 6.724], [-3.197, -12.787, 6.724], [-3.197, -9.59, 6.724], [-3.197, -6.393, 6.724], [-3.197, -3.196, 6.724], [-6.393, -15.983, 6.724], [-3.197, -15.983, 6.724], [-4.795, -11.188, 8.0], [-4.795, -7.992, 8.0], [-4.795, -4.795, 8.0], [-4.795, -1.598, 8.0], [-7.992, -11.188, 8.0], [-7.992, -7.992, 8.0], [-1.598, -4.795, 8.0], [-1.598, -1.598, 8.0], [-4.795, -14.385, 8.0], [-7.992, -14.385, 8.0], [-6.393, -12.787, 9.302], [-6.393, -9.59, 9.302], [-6.393, -6.393, 9.302], [-6.393, -3.196, 9.302], [-3.196, -12.787, 9.302], [-3.196, -9.59, 9.302], [-3.196, -6.393, 9.302], [-3.196, -3.196, 9.302], [-6.393, -15.983, 9.302], [-9.59, -15.983, 9.302], [-4.795, -11.188, 10.603], [-4.795, -7.992, 10.603], [-4.795, -4.795, 10.603], [-4.795, -1.598, 10.603], [-7.992, -11.188, 10.603], [-1.598, -7.992, 10.603], [-1.598, -4.795, 10.603], [-1.598, -1.598, 10.603], [-4.795, -14.385, 10.603], [-7.992, -14.385, 10.603], [-6.393, -12.789, 11.902], [-6.393, -9.591, 11.902], [-6.393, -6.393, 11.906], [-6.392, -3.196, 11.91], [-3.196, -12.787, 11.905], [-3.196, -9.588, 11.901], [-3.196, -6.391, 11.903], [-3.195, -3.196, 11.907], [-3.196, -0.001, 11.906], [-6.392, -0.001, 11.909], [-4.793, -11.188, 13.207], [-4.796, -7.992, 13.21], [-4.797, -4.796, 13.22], [-4.797, -1.598, 13.224], [-7.992, -11.188, 13.209], [-7.988, -7.992, 13.21], [-1.591, -4.796, 13.22], [-1.59, -1.598, 13.224], [-4.788, -14.384, 13.217], [-7.994, -14.383, 13.219], [-6.391, -12.79, 14.464], [-6.393, -9.603, 14.489], [-6.393, -6.41, 14.533], [-6.392, -3.202, 14.555], [-3.198, -12.769, 14.525], [-3.196, -9.58, 14.481], [-3.192, -6.392, 14.465], [-3.19, -3.197, 14.466], [-3.191, 0.001, 14.466], [-6.392, 0.009, 14.552], [-4.811, -11.175, 15.746], [-4.78, -8.017, 15.747], [-4.78, -4.82, 15.758], [-4.779, -1.593, 15.763], [-7.979, -11.17, 15.748], [-8.008, -8.014, 15.752], [-1.609, -4.82, 15.766], [-1.609, -1.597, 15.768], [-4.811, -14.36, 15.761], [-7.975, -14.354, 15.759], [-9.6, -12.204, 17.92], [-12.798, -10.507, 18.076], [-9.608, -8.569, 18.11], [-9.591, -15.78, 17.836], [-12.809, -14.064, 18.17], [-9.581, -19.304, 17.83], [-12.809, -17.543, 18.201], [-15.982, -22.861, 17.888], [-12.806, -21.021, 18.179], [-11.53, -12.153, 21.036], [-8.39, -10.522, 21.042], [-11.595, -8.608, 21.059], [-11.501, -15.736, 21.047], [-8.447, -14.057, 21.064], [-11.502, -19.347, 21.047], [-14.864, -17.569, 21.075], [-11.538, -22.942, 21.034], [-14.849, -21.072, 21.071], [-13.693, -12.196, 23.741], [-10.496, -10.421, 23.741], [-7.299, -8.645, 23.741], [-13.693, -15.748, 23.741], [-10.496, -13.972, 23.741], [-13.693, -19.3, 23.741], [-10.496, -17.524, 23.741], [-13.693, -22.852, 23.741], [-10.496, -21.076, 23.741], [-9.431, -12.197, 26.602], [-12.627, -10.421, 26.602], [-9.431, -8.645, 26.602], [-9.431, -15.748, 26.602], [-12.627, -13.972, 26.602], [-9.431, -19.3, 26.602], [-12.627, -17.524, 26.602], [-15.824, -22.852, 26.602], [-12.627, -21.076, 26.602]]}, "work_of_adhesion_is_capped": "The calculated work to part is larger than the metal's own work of cohesion, so the work of adhesion is the latter. The work to part is the interface's, and a margin of under about 0.1 J/m² doesn't settle which would break first.", "run_times": ["search of a film's placings with PET-MAD (126 atoms): 54 s on 16 vCPUs (AMD EPYC).", "r²SCAN+rVV10 relaxation of a slab, 5 runs (36 to 126 atoms): 53 to 342 s each on 16 vCPUs (AMD EPYC, Intel Xeon)."]}